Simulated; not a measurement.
{"series": "Knocking O off W(110), with half a layer of O in threefold hollows (2×1), from atom 64", "what_changes": "the kick's angle from the normal, at one azimuth", "about": "These values are gathered from the members' own records, and the series may have further members that aren't given here. A pair of members is compared in the methods that have both. The methods disagree on it if two put it in opposite orders, each by more than any stated margin, and it's otherwise too close to tell if one is within that margin. Signs are counted likewise. A percentage is null where the mean size is within the margin. Agreement between methods doesn't show that they're right.", "quantities": [{"quantity": "the least kick that takes it off, in eV", "methods_and_checks": ["Molecular dynamics in r²SCAN in VASP, on few k-points, with each threshold found to within 3%. Where surfaces are compared, each has one site, chosen for its few bonds to the host, and beside a foreign atom if any is. It needn't be the easiest site. A group's atoms all get the same velocity, and the threshold for a recoil of just one of them could be quite different. A sample was searched again in other functionals. Three thresholds in r²SCAN were checked against electron-beam damage. A threshold's largest part is the energy to free an atom, which was checked by 24 elements' cohesive energies, without zero-point or spin–orbit terms. In r²SCAN those are a mean of 0.36 eV (6%) off, and the differences between elements 0.51 eV (25%), of which 94% have the right sign. The three thresholds meet the marks that were set beforehand, but those differences miss theirs, of 20%, so a comparison between elemental solids is rough."], "members": [{"member": "0°", "r²SCAN": 7.56}, {"member": "25°", "r²SCAN": 7.93}, {"member": "50°", "r²SCAN": 8.74}]}, {"quantity": "the frozen removal energy, in eV", "methods_and_checks": ["In VASP, on few k-points. The energy to take the kicked atoms far away with every atom frozen, theirs and the slab's, as single points on the r²SCAN structure. The slab and the free atoms are each neutral, and each the lowest that a few starting spins led to. The other methods start from r²SCAN's electronic states, and only rVV10 has long-range dispersion. Nothing relaxes, so it's more than a desorption energy. It can't be measured."], "members": [{"member": "0°", "r²SCAN": 7.39, "r²SCAN+rVV10": 7.5, "PBEsol": 7.95, "RPBE": 6.83}, {"member": "25°", "r²SCAN": 7.39, "r²SCAN+rVV10": 7.5, "PBEsol": 7.95, "RPBE": 6.83}, {"member": "50°", "r²SCAN": 7.39, "r²SCAN+rVV10": 7.5, "PBEsol": 7.95, "RPBE": 6.83}], "agreement": {"margin": 0.1, "all methods": {"on_each_member's_sign": {"agree": 3, "disagree": 0}, "on_each_pair's_order": {"agree": 0, "disagree": 0, "too_close_to_tell": 3}}, "r²SCAN+rVV10 against r²SCAN": {"on_each_member's_sign": {"agree": 3, "disagree": 0}, "on_each_pair's_order": {"agree": 0, "disagree": 0, "too_close_to_tell": 3}, "mean_difference": 0.11, "mean_absolute_difference_as_percent_of_the_mean_size": 1.5, "mean_absolute_difference_in_changes_between_members_as_percent_of_their_mean_size": null}, "PBEsol against r²SCAN": {"on_each_member's_sign": {"agree": 3, "disagree": 0}, "on_each_pair's_order": {"agree": 0, "disagree": 0, "too_close_to_tell": 3}, "mean_difference": 0.56, "mean_absolute_difference_as_percent_of_the_mean_size": 7.6, "mean_absolute_difference_in_changes_between_members_as_percent_of_their_mean_size": null}, "RPBE against r²SCAN": {"on_each_member's_sign": {"agree": 3, "disagree": 0}, "on_each_pair's_order": {"agree": 0, "disagree": 0, "too_close_to_tell": 3}, "mean_difference": -0.56, "mean_absolute_difference_as_percent_of_the_mean_size": 7.6, "mean_absolute_difference_in_changes_between_members_as_percent_of_their_mean_size": null}}}]}